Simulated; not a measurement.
{"material": "amorphous Cu₇₄Ti₂₆", "nominal_atomic_percent": {"Cu": 74.0, "Ti": 26.0}, "how_its_cells_were_made": "The learned potential PET-MAD-S 1.6 cooled 6 melts of about 100 atoms (starting temperature 1400 to 1600 K) at 11 to 35 K/ps, with its pressure corrected to DFT's, to 45% of their starting temperature, and then to 300 K in a few ps. VASP, in r²SCAN at one k-point, without spin, then relaxed each glass's atoms and volume at 0 K. So fast a quench leaves more disorder than a real glass has, and the composition may really crystallise or unmix.", "cell": "Number 5 of 6. One cell's values scatter about the glass's.", "atoms_in_the_cell": {"Cu": 74, "Ti": 26}, "structure": {"method": "A learned potential's quench, relaxed in r²SCAN by VASP.", "cubic_cell_side_angstrom": 10.919, "positions_angstrom": {"Cu": [[9.6, 4.87, 7.26], [10.77, 7.93, 9.11], [4.77, 9.28, 7.46], [10.5, 9.39, 0.27], [7.89, 3.79, 9.46], [5.0, 0.55, 6.44], [2.14, 6.29, 1.68], [3.6, 4.05, 0.86], [7.53, 3.69, 6.83], [4.7, 6.87, 8.06], [1.5, 10.52, 1.41], [7.54, 5.75, 10.91], [4.89, 4.5, 7.42], [5.79, 7.25, 10.12], [1.32, 2.31, 5.43], [10.28, 0.48, 7.6], [2.2, 8.0, 7.85], [10.3, 6.62, 3.96], [5.47, 7.93, 3.83], [9.53, 4.5, 0.4], [2.1, 10.31, 3.75], [6.82, 5.36, 2.93], [3.01, 8.11, 3.22], [8.5, 1.74, 8.44], [0.06, 4.35, 4.84], [3.74, 8.76, 9.57], [5.92, 0.92, 3.99], [5.84, 0.8, 1.4], [6.86, 9.9, 2.77], [7.09, 8.48, 8.37], [8.12, 10.46, 0.65], [1.93, 8.36, 0.4], [4.26, 7.99, 1.08], [3.51, 1.37, 2.02], [9.4, 5.97, 9.32], [0.88, 5.65, 9.03], [1.59, 8.48, 5.22], [6.84, 1.23, 10.12], [2.73, 5.66, 7.51], [6.49, 9.86, 5.34], [10.56, 0.82, 10.27], [0.04, 5.01, 2.38], [5.32, 5.66, 0.99], [5.41, 4.56, 9.78], [5.87, 2.42, 8.25], [1.73, 6.13, 4.13], [1.26, 4.47, 0.25], [8.84, 3.86, 2.6], [8.77, 2.05, 0.3], [7.4, 3.22, 4.33], [0.63, 8.45, 2.66], [8.45, 8.0, 10.55], [5.5, 2.77, 5.72], [3.64, 10.52, 0.31], [1.07, 4.02, 7.13], [10.8, 2.69, 1.42], [7.85, 1.52, 2.56], [8.57, 9.7, 6.57], [9.16, 8.73, 2.26], [3.44, 2.39, 6.97], [8.58, 5.29, 5.03], [6.73, 10.87, 8.0], [8.66, 10.54, 4.13], [8.81, 6.3, 2.09], [6.29, 7.63, 6.28], [10.14, 8.71, 4.9], [0.12, 9.2, 7.12], [1.16, 1.46, 3.09], [9.98, 2.63, 6.52], [9.78, 2.12, 4.05], [4.63, 2.19, 10.74], [4.44, 10.04, 2.61], [4.13, 9.64, 4.98], [8.89, 7.28, 6.82]], "Ti": [[7.86, 1.22, 5.92], [1.45, 10.08, 9.44], [4.95, 3.23, 3.16], [1.43, 1.61, 8.15], [3.72, 7.14, 5.7], [3.91, 0.69, 8.87], [0.01, 0.17, 5.18], [3.44, 1.39, 4.56], [0.46, 6.59, 6.52], [10.57, 3.28, 9.36], [2.9, 3.64, 9.2], [8.99, 10.0, 9.15], [10.77, 6.83, 0.52], [5.97, 9.77, 10.35], [3.27, 4.31, 5.24], [2.43, 10.46, 6.69], [7.89, 7.8, 4.28], [7.11, 5.91, 8.15], [6.77, 7.75, 1.56], [5.96, 5.32, 5.26], [2.13, 3.71, 2.83], [1.94, 1.78, 0.04], [10.1, 0.28, 2.09], [3.19, 6.26, 10.21], [6.73, 3.44, 0.94], [4.17, 5.81, 3.16]]}}, "density": {"method": "The volume that VASP's r²SCAN gave after the learned potential's quench.", "known_error": "Against 31 measured amorphous metals it was 3% high on average, and its root-mean-square error in a change was 9%.", "g_per_cm3": 7.58}, "resistivity": {"method": "Calculated by the Kubo–Greenwood formula, in r²SCAN without spin, by our plane-wave PAW DFT code, at 500 eV on a shifted 3×3×3 mesh. The formula's delta function is broadened to a half-width of 0.1 eV at 1/e of its height. The conductivity is averaged over the axes. The structure is VASP's relaxed one, with no thermal motion, so the temperature enters only by the Fermi function. Spin–orbit coupling, localisation beyond the cell, and a real sample's impurities, voids and surfaces are left out.", "known_error": "It narrowly missed our bar on 93 measured amorphous metals with under 40% of Mn, Fe and Co. It was about 10% low on average, and the root-mean-square error of the logarithm was 26% (32% among films), against 53% for one constant. By a split made afterwards, the 71 that are based on transition metals give 21% against 28%, with 83% of clearly different pairs in the right order, where our bar is 85%. All ten that measure over 300 µΩ cm came out at 0.4 to 0.7 of that. Only one of the 93 held nitrogen, and none was a boride or phosphide of an early transition metal.", "at_300_k_microohm_cm": 165.0, "at_other_broadenings_microohm_cm": {"0.05 eV": 167.0, "0.2 eV": 166.0, "0.4 eV": 158.0}, "notes_on_the_results": {"cautions": ["Among the checked alloys that were calculated at 100 to 200 µΩ cm, one constant did as well as this method (22%), so a small difference from another such alloy may not be real."]}}, "density_of_states": {"method": "Our sums over the same levels, in r²SCAN without spin, by our plane-wave PAW DFT code, each broadened by exp(−x²/s²) with s = 0.15 eV, and counting both spins.", "known_error": "It wasn't checked against measurements. A measured Sommerfeld coefficient is larger than the bare one, by the electrons' coupling to vibrations and spins.", "at_the_fermi_level_per_ev_and_atom": 0.65}, "run_times": ["r²SCAN ground state and Kubo–Greenwood sums in our DFT code (100 atoms): 237 s on 16 vCPUs (AMD EPYC)."]}